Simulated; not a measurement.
{"material": "amorphous Hf₈₃W₁₇ oxide", "nominal_atomic_percent": {"Hf": 26.18, "O": 68.45, "W": 5.36}, "how_its_cells_were_made": "The learned potential PET-MAD-S 1.6 cooled 6 melts of about 99 atoms (starting temperature 4300 to 4500 K) at 95 to 99 K/ps, with its pressure corrected to DFT's, to 45% of their starting temperature, and then to 300 K in a few ps. VASP, in r²SCAN+rVV10 without spin, then relaxed each glass's atoms and volume at 0 K. Springs kept the hot anions from pairing. So fast a quench leaves more disorder than a real glass has, and the composition may really crystallise or unmix.", "cells": 6, "density": {"method": "The volume that VASP's r²SCAN+rVV10 gave after the learned potential's quench.", "known_error": "It was 4% from the measured density (root mean square) in 45 oxide glasses and dense films.", "g_per_cm3": 8.39}, "thermal_conductivity": {"method": "Calculated by the harmonic theory of Allen and Feldman, in r²SCAN+rVV10 without spin, by our plane-wave PAW DFT code. That relaxed each cell's atoms again at its volume, to 0.003 eV/Å, and found its force constants by perturbation theory, at 500 eV and Γ. They were interpolated to 4×4×4 wavevectors, with the long-ranged forces of the Born charges. A mode's diffusivity sums its couplings to the others by the heat flux, and we gave that sum's delta function a Gaussian's standard deviation of 1.1 to 1.2 meV, which is four spacings of the lower half of the modes. The modes have Bose–Einstein statistics, and the structure is frozen at every temperature. Anharmonicity, the long free paths of sound waves, any electrons' heat and a film's interfaces are left out.", "known_error": "It usually reads low, and it failed its check on films. For about 55 bulk oxide glasses at room temperature, it gave a median 0.8 of the measured value, and 0.65 to 1.1 for eight in ten. About a quarter of those were measured as diffusivities, which we multiplied by our own heat capacities. For 19 oxide and nitride films the median was 0.8 too, but that range was 0.5 to 1.6, and it predicted the changes between one laboratory's films no better than assuming none. In–Zn and In–Ga–Zn oxides read 0.45 to 0.75, and no oxide of Hf or Zr could be checked. Other temperatures are nearly unchecked, and the cold values can be much lower still, as Si₃N₄'s was at 100 K.", "numerical_tests": "In tests on three to fourteen oxide cells each, other k-points, a higher cutoff or HSE06 moved the value at 300 K by under 2%. Twice the atoms moved Al₂O₃'s by 2%, and SiO₂'s by −1 ± 8%. VASP's force constants, with our own sum, agreed within 3% in two cells.", "at_300_k_w_per_m_k": 0.703, "its_standard_error_over_the_cells": 0.02, "by_cell_at_300_k_w_per_m_k": {"1": 0.741, "2": 0.63, "3": 0.758, "4": 0.759, "5": 0.691, "6": 0.64}, "thermal_diffusivity_at_300_k_mm2_per_s": 0.302, "by_temperature_w_per_m_k": {"100 K": 0.355, "150 K": 0.479, "200 K": 0.576, "250 K": 0.649, "300 K": 0.703, "400 K": 0.774, "500 K": 0.814, "600 K": 0.839}}, "minimum_thermal_conductivity": {"method": "Cahill and Pohl's formula, for comparison, with the speeds of sound from Voigt's averages of VASP's r²SCAN+rVV10 elastic constants. For those a learned potential proposed how the ions follow a strain.", "known_error": "For about 75 oxides and nitrides, the value at 300 K was a median 1.0 times the measured one, and 0.7 to 1.6 for eight in ten. Such cells' Young's moduli average about a fifth under the measured ones, so the speeds are probably a tenth low.", "longitudinal_and_transverse_speeds_km_per_s": [4.21, 2.25], "at_300_k_w_per_m_k": 0.8, "at_high_temperature_w_per_m_k": 0.86}, "thermodynamics": {"method": "Our harmonic sums over the same r²SCAN+rVV10 modes of our DFT code, at constant volume.", "known_error": "They weren't checked against measurements. They leave out anharmonicity, expansion, the glass transition and the configurational entropy.", "heat_capacity_j_per_g_k": {"100 K": 0.121, "150 K": 0.177, "200 K": 0.22, "250 K": 0.253, "300 K": 0.277, "400 K": 0.309, "500 K": 0.327, "600 K": 0.339}, "vibrational_entropy_at_300_k_j_per_k_and_mole_of_atoms": 20.7, "zero_point_energy_mev_per_atom": 69.0}, "vibrations": {"method": "Our sums over the same harmonic r²SCAN+rVV10 modes and Allen–Feldman diffusivities of our DFT code, with the cells pooled. A participation ratio is 1 where all atoms share a mode's energy equally.", "known_error": "They weren't checked against measurements. In four cells of various glasses, VASP's wavenumbers agreed within about 5 cm⁻¹ (root mean square). So small a cell describes the lowest band poorly, and overstates a localised mode's participation ratio.", "columns": ["per cent of the modes", "their mean diffusivity in mm²/s", "per cent of the conductivity at 300 K", "their mean participation ratio at Γ", "per cent of the infrared intensity at Γ, by the Born charges of every cell"], "by_wavenumber_per_cm": {"0 to 100": [11.4, 0.472, 23.5, 0.24, 1.0], "100 to 200": [19.2, 0.318, 25.9, 0.3, 4.3], "200 to 300": [14.7, 0.225, 13.0, 0.33, 14.5], "300 to 400": [13.1, 0.261, 12.0, 0.32, 21.3], "400 to 500": [13.1, 0.251, 10.0, 0.29, 18.4], "500 to 600": [9.9, 0.26, 6.6, 0.23, 14.9], "600 to 700": [7.0, 0.326, 4.7, 0.24, 11.0], "700 to 800": [5.8, 0.331, 3.1, 0.22, 8.3], "800 to 900": [4.2, 0.205, 1.1, 0.12, 4.8], "900 to 1000": [1.6, 0.034, 0.1, 0.05, 1.3], "1000 to 1100": [0.1, 0.008, 0.0, 0.02, 0.0]}}, "dielectric_response": {"method": "Perturbation theory in r²SCAN+rVV10 by our DFT code, on a shifted 2×2×2 mesh, with the ions' part from the harmonic modes at Γ. One soft mode can dominate that part in a cell, so these are medians over every cell.", "known_error": "These weren't themselves checked against measurements. In 356 oxide cells both constants were a median 2% above those of a method in VASP, whose static constant erred by about 25% against measured oxides. That one was 1.6 to 1.8 times too high for five of nine films with much La or Zr, and only 0.4 to 0.6 of the four highest measured constants, those of Nb₂O₅, SrTa₂O₆, LaLuO₃ and a bismuth borate.", "electronic_dielectric_constant": 4.18, "static_dielectric_constant": 18.5, "mean_born_charges_e": {"Hf": 5.03, "O": -2.37, "W": 5.88}}, "run_times": ["r²SCAN+rVV10 relaxation, perturbation theory with a field and Allen–Feldman sums in our DFT code, 6 runs (98 to 102 atoms): 748 to 1,001 s each on 16 vCPUs (AMD EPYC, Intel Xeon)."]}